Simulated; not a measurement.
{"film": "amorphous As₂Se₃", "gas": "N₂", "method": "Plane-wave PAW DFT in VASP 6.6.1, at Γ, in fixed periodic cells with one neutral molecule or atom of the gas. The learned potential PET-MAD-S 1.6, with D3, proposed the sites and paths, and chose the optimiser's steps. Any structure here was then relaxed on r²SCAN+rVV10's own forces, with a cutoff of 400 eV and VASP's standard PAW datasets for most non-metals. Those settings also gave the vibrations, and leave multiple bonds such as N₂'s about 1% too long. Energies are single points at those structures, with more accurate datasets and a cutoff of 600 eV, in r²SCAN+rVV10, rev-vdW-DF2, PBE0-D3(BJ) and r²SCAN. The last lacks long-range dispersion, and any of them may prefer another site or path than the first's. Spin is assumed to be absent. Energies have no zero-point or thermal term, unless they say so.", "cells": "The film is modelled by 6 periodic cells, with no surface, which were chosen from 10 for a low energy and a wide gap. First a learned NEP potential quenched them from the melt at a median of about 0.5 K/ps under 0.3 GPa, and the learned PET-MAD-S 1.6 annealed those. r²SCAN, in an earlier build of our DFT code, then aged each by keeping whichever of over 100 local disturbances lowered it, and r²SCAN+rVV10 relaxed it to zero stress. This case tried 5 of them, with their atoms relaxed again in VASP.", "check_against_measurements": "This case has no verdict of its own. r²SCAN+rVV10's medians, with zero-point energy, were compared with measurements by marks that were set beforehand. Plain, melt-quenched amorphous SiO₂ passes, against silica glass. For He, Ne, H₂, O₂, Ar and N₂ the barriers to diffusion are off by 0.11 eV (14%) on average, and the permeabilities, at 200 to 1,000 °C, by a factor of 5. With Kr too, the permeabilities' activation energies are off by 0.16 eV (19%). Ar's barriers are too high, and O₂'s and N₂'s too low. SiO₂ of ordinary density that was built by bond switching is too open: its permeabilities are about 30 times too high, and their activation energies just miss their mark of 25%. A looser set of four barriers to diffusion, whose real films may differ from these cells, is off by 44%, and misses its mark of 35%. He's in amorphous ZrSiO₄ is within 1%, and water's is too low by under 10% in SiO₂ and by about a quarter in porous SiCOH, but H₂'s in hydrogenated carbon is six times too high. Against membranes that probably have pores or defects, with no mark, the activation energies of He and H₂ in SiC:H are six to eight times too high, and in the most methylated SiCOH, He's is about 20% too high and CO₂'s a third of the measured one. So a deposited film may pass a gas far more easily than these cells do.", "known_errors": "These are of the barrier to permeation in r²SCAN+rVV10, with percentages of the values' mean size. A case's cells scatter by 0.42 eV (37%) on average, as a standard deviation, so a median of five is itself rough. In cells of 22 films, nearly all of light elements, eight k-points or single points in a second code (our DFT code) each moved it by under 0.01 eV (under 1%) on average. Relaxing at the final settings moved it by 0.02 eV (1%), mostly through one cell that fell by a fifth. In the learned potential, eight copies of the cell with one molecule lowered it by 0.04 eV (3%) on average, and by up to 0.12 eV, in the 20 that converged. A harder search from another seed gave the same value, to 0.03 eV, in 24 of 28 cells, a lower one in two, a higher one in one, and no path in one. ", "film_alone": {"atoms_in_a_cell": {"As": 42, "Se": 63}, "density_g_per_cm3": 4.41, "median_gap_at_Γ_eV": {"r²SCAN+rVV10": 1.4, "rev-vdW-DF2": 1.16, "PBE0-D3(BJ)": 2.58, "r²SCAN": 1.42}}, "definitions": "A cell's path is the lowest that was found on which the gas can go on without end, in any one direction, through the periodic film. A window is a narrow place between two voids, and a top is a maximum of the energy along a path. The barrier to permeation is the highest top's energy minus the free gas's, and is negative where the whole path lies below that. The barrier to diffusion is that top's energy minus the cell's lowest site's, for a gas that has come to equilibrium among the sites. The gas has to stay whole, with no new covalent bond, though it may bind to a metal's ion, and H₂O, NH₃, HF and H₂ to any cation. Nothing here includes pinholes, cracks, grain boundaries, pores wider than a cell or transport after a reaction, any of which can carry far more in a real film. The potential searched the windows, dropping any hop in which the gas reacts, and it alone shows that a path joins up. DFT converged those of its tops that could be the highest, and their rivals, and then relaxed to both sides of the highest. A ring is a loop of the film's bonds at that top. The gas is followed in straight lines from the top to the minima on both sides, and may cross the smallest ring well before or after the top, which counts only if that ring is still whole. A larger ring is also named if one was found around the gas at the top. A top's lowest vibration is taken for the one along the path, and is left out. The gas's vibrations are harmonic, with the film held. One whose force constant is negative or under 0.05 eV/Å² is listed as soft, and is raised to that wherever it's used. The film's strain energy is that of its atoms as they stand, with the gas taken away, minus the relaxed film's. Two of the film's atoms count as bonded up to 0.33 Å beyond their covalent radii's sum, but not a metal to a metal, Si or Ge, nor two cations that only share an edge. A bond is listed as broken or made only if their distance also changes by more than 0.5 Å.", "cells_with_a_value": 5, "doubts": ["Some of these results are doubtful; see the notes after them."], "median_barrier_to_permeation_eV": {"r²SCAN+rVV10": 0.95, "rev-vdW-DF2": 0.73, "PBE0-D3(BJ)": 0.86, "r²SCAN": 1.21}, "methods_with_dispersion_agree_on_that": {"on_the_sign": true, "spread_eV": 0.22, "as_a_percent_of_r²SCAN+rVV10's": 23}, "median_barrier_to_diffusion_eV": {"r²SCAN+rVV10": 1.01, "rev-vdW-DF2": 0.8, "PBE0-D3(BJ)": 0.98, "r²SCAN": 1.02}, "r²SCAN+rVV10's_medians_with_the_gas's_zero-point_energy_eV": {"permeation": 0.99, "diffusion": 1.01}, "rough_permeability": {"about": "By transition-state theory at each cell's highest top alone: (kT/h) × (q_top/q_gas) × exp(−E/kT) × L²/(3V) ÷ RT. E is the barrier to permeation with no zero-point energy, L the path's repeat and V the cell's volume. q_top is the partition function of the gas's vibrations there, less the lowest, and q_gas the free ideal gas's in a unit volume, both from the bottoms of their wells. Every method takes r²SCAN+rVV10's vibrations. For a dilute gas, the flux through a film is this times the difference in pressure, divided by the thickness. It leaves out other paths and tops, tunnelling, the film's own motion and any change in the film on heating. It's therefore uncertain by a power of ten at best, and by many where the barrier is high, the film is cold or the cells differ.", "median_log10_of_mol_per_m_s_Pa": {"25 °C": {"r²SCAN+rVV10": -31.4, "rev-vdW-DF2": -27.6, "PBE0-D3(BJ)": -29.8, "r²SCAN": -35.7}, "200 °C": {"r²SCAN+rVV10": -25.2, "rev-vdW-DF2": -22.7, "PBE0-D3(BJ)": -24.1, "r²SCAN": -27.8}, "400 °C": {"r²SCAN+rVV10": -21.9, "rev-vdW-DF2": -20.2, "PBE0-D3(BJ)": -21.2, "r²SCAN": -23.8}}, "r²SCAN+rVV10's_in_each_cell": {"25 °C": [-33.3, -31.6, -31.4, -30.1, -26.6], "200 °C": [-26.5, -25.4, -25.2, -24.4, -22.2], "400 °C": [-23.0, -22.1, -21.9, -21.5, -20.0]}}, "by_cell": {"cell 1": {"search": "The potential tried 98 windows and relaxed 109 hops among 96 sites, in 72,143 force calls. The path repeats after 14.4 Å. DFT was run at 5 of its 12 tops, and at 11 of rival paths.", "highest_top": {"energy_above_the_free_gas_eV": {"r²SCAN+rVV10": 1.04, "rev-vdW-DF2": 0.99, "PBE0-D3(BJ)": 0.96, "r²SCAN": 1.3}, "r²SCAN+rVV10": {"zero-point_energy_above_the_free_gas's_eV": 0.04, "gas's_wavenumbers_per_cm": [120, 130, 210, 250, 2400], "gas's_bonds_Å": [1.118], "nearest_contacts_Å": "N···Se 2.76, N···Se 3.02, N···As 3.03, N···Se 3.06, N···Se 3.07, N···Se 3.22", "gas's_Bader_charge": -0.12, "from_its_centre_to_the_untouched_film's_nearest_atom_Å": 2.36, "film's_largest_move_Å": "Se 1.11", "film's_strain_energy_eV": 0.76, "film's_bonds_changed": "none", "gas's_atoms_from_its_centre_Å": "N -0.12 -0.43 -0.34; N 0.12 0.43 0.34", "film's_atoms_within_4_Å_of_that_centre": "Se -2.28 0.79 1.66; As 2.68 -0.24 -1.49; Se -0.50 2.67 -1.58; Se 3.15 0.38 0.80; Se 1.53 -2.92 0.36; Se -0.08 1.21 -3.36; Se -1.79 -1.89 -2.67; Se -2.10 -2.49 1.97; As 2.93 -1.77 1.95; Se 1.07 -1.59 3.50"}}, "barrier_to_diffusion_eV": {"r²SCAN+rVV10": 1.14, "rev-vdW-DF2": 1.09, "PBE0-D3(BJ)": 1.15, "r²SCAN": 1.14}, "the_step_across_that_top_in_r²SCAN+rVV10": {"gas's_move_Å": 6.0, "film's_largest_move_Å": 1.4, "top_above_the_minima_on_its_two_sides,_at_the_relaxations'_settings_eV": [0.39, 0.66]}}, "cell 2": {"search": "The potential tried 74 windows and relaxed 83 hops among 81 sites, in 60,563 force calls. The path repeats after 14.4 Å. DFT was run at 6 of its 14 tops, and at 10 of rival paths. It found a dip beside the highest, and so searched on beyond that.", "highest_top": {"energy_above_the_free_gas_eV": {"r²SCAN+rVV10": 0.95, "rev-vdW-DF2": 0.91, "PBE0-D3(BJ)": 0.87, "r²SCAN": 1.22}, "r²SCAN+rVV10": {"it_is": "the highest of a few structures that were relaxed across the path, as no saddle converged near the proposed one", "zero-point_energy_above_the_free_gas's_eV": 0.03, "gas's_wavenumbers_per_cm": [100, 130, 160, 240, 2420], "gas's_bonds_Å": [1.117], "nearest_contacts_Å": "N···As 2.96, N···As 2.99, N···Se 3.00, N···As 3.19, N···Se 3.19, N···Se 3.23", "gas's_Bader_charge": -0.12, "from_its_centre_to_the_untouched_film's_nearest_atom_Å": 2.17, "film's_largest_move_Å": "Se 1.62", "film's_strain_energy_eV": 0.76, "film's_bonds_changed": "none", "gas's_atoms_from_its_centre_Å": "N -0.10 -0.47 0.29; N 0.10 0.47 -0.29", "film's_atoms_within_4_Å_of_that_centre": "As -2.82 0.70 0.17; Se 2.96 -0.30 -0.78; Se -1.54 -1.14 -2.77; As 1.16 2.61 1.82; As 0.29 -2.30 2.61; Se -3.03 -1.70 0.59; Se 1.40 -0.25 3.23; Se 2.05 -2.76 1.01; Se -2.35 1.20 2.48; As 3.27 -0.77 1.57; As 0.27 1.81 -3.29; Se -1.20 3.19 1.94"}}, "barrier_to_diffusion_eV": {"r²SCAN+rVV10": 1.01, "rev-vdW-DF2": 0.94, "PBE0-D3(BJ)": 0.98, "r²SCAN": 1.02}, "the_step_across_that_top_in_r²SCAN+rVV10": {"gas's_move_Å": 1.7, "film's_largest_move_Å": 1.8, "smallest_ring_found_that_the_gas_passes_through": "our search found none, but can miss a large one", "top_above_the_minima_on_its_two_sides,_at_the_relaxations'_settings_eV": [0.12, 0.13]}}, "cell 3": {"search": "The potential tried 88 windows and relaxed 61 hops among 69 sites, in 55,081 force calls. The path repeats after 20.2 Å. DFT was run at 3 of its 11 tops, and at 5 of rival paths.", "highest_top": {"energy_above_the_free_gas_eV": {"r²SCAN+rVV10": 0.96, "rev-vdW-DF2": 0.73, "PBE0-D3(BJ)": 0.86, "r²SCAN": 1.21}, "r²SCAN+rVV10": {"it_is": "a structure that was relaxed across the path, where the energy was still rising", "zero-point_energy_above_the_free_gas's_eV": 0.03, "gas's_wavenumbers_per_cm": [120, 140, 160, 190, 2450], "gas's_bonds_Å": [1.115], "nearest_contacts_Å": "N···As 2.99, N···Se 3.11, N···Se 3.12, N···Se 3.17, N···Se 3.20, N···Se 3.33", "gas's_Bader_charge": -0.09, "from_its_centre_to_the_untouched_film's_nearest_atom_Å": 2.19, "film's_largest_move_Å": "Se 1.55", "film's_strain_energy_eV": 0.86, "film's_bonds_changed": "none", "gas's_atoms_from_its_centre_Å": "N 0.38 0.41 0.02; N -0.38 -0.41 -0.02", "film's_atoms_within_4_Å_of_that_centre": "As 0.14 1.36 2.84; Se -1.33 1.95 -2.21; Se 0.62 -2.18 -2.37; Se 1.36 -2.77 1.18; Se -2.21 1.44 2.17; Se 3.43 -0.18 0.27; Se 2.41 1.31 -2.46"}}, "barrier_to_diffusion_eV": {"r²SCAN+rVV10": 0.93, "rev-vdW-DF2": 0.68, "PBE0-D3(BJ)": 0.85, "r²SCAN": 0.91}}, "cell 4": {"search": "The potential tried 74 windows and relaxed 91 hops among 96 sites, in 66,994 force calls. The path repeats after 14.6 Å. DFT was run at 3 of its 8 tops, and at 13 of rival paths.", "highest_top": {"energy_above_the_free_gas_eV": {"r²SCAN+rVV10": 0.86, "rev-vdW-DF2": 0.67, "PBE0-D3(BJ)": 0.82, "r²SCAN": 1.12}, "r²SCAN+rVV10": {"it_is": "a converged saddle", "zero-point_energy_above_the_free_gas's_eV": 0.04, "gas's_wavenumbers_per_cm": [90, 160, 180, 200, 2430], "gas's_bonds_Å": [1.116], "nearest_contacts_Å": "N···As 2.96, N···Se 2.97, N···As 3.00, N···Se 3.01, N···As 3.30, N···As 3.56", "gas's_Bader_charge": -0.11, "from_its_centre_to_the_untouched_film's_nearest_atom_Å": 2.2, "film's_largest_move_Å": "Se 1.17", "film's_strain_energy_eV": 0.61, "film's_bonds_changed": "none", "gas's_atoms_from_its_centre_Å": "N -0.12 0.49 -0.23; N 0.12 -0.49 0.23", "film's_atoms_within_4_Å_of_that_centre": "As 1.79 -0.26 -2.42; As 1.08 -0.55 3.04; Se -2.16 -2.45 0.39; Se -1.62 2.55 1.31; Se 3.42 0.71 -0.90; Se -2.85 -1.77 -1.71; As -2.49 2.66 -1.00; As 3.60 -1.03 0.77"}}, "barrier_to_diffusion_eV": {"r²SCAN+rVV10": 1.02, "rev-vdW-DF2": 0.8, "PBE0-D3(BJ)": 1.06, "r²SCAN": 1.04}, "the_step_across_that_top_in_r²SCAN+rVV10": {"gas's_move_Å": 6.2, "film's_largest_move_Å": 1.5, "smallest_ring_found_that_the_gas_passes_through": "As₁₂Se₁₂", "top_above_the_minima_on_its_two_sides,_at_the_relaxations'_settings_eV": [0.52, 0.67]}}, "cell 5": {"search": "The potential tried 72 windows and relaxed 77 hops among 65 sites, in 48,623 force calls. The path repeats after 14.7 Å. DFT was run at 6 of its 12 tops, and at 2 of rival paths.", "highest_top": {"energy_above_the_free_gas_eV": {"r²SCAN+rVV10": 0.65, "rev-vdW-DF2": 0.63, "PBE0-D3(BJ)": 0.54, "r²SCAN": 0.88}, "r²SCAN+rVV10": {"it_is": "the highest of a few structures that were relaxed across the path, as no saddle converged near the proposed one", "zero-point_energy_above_the_free_gas's_eV": 0.04, "gas's_wavenumbers_per_cm": [120, 140, 180, 200, 2430], "gas's_bonds_Å": [1.116], "nearest_contacts_Å": "N···Se 2.86, N···As 3.00, N···Se 3.03, N···Se 3.09, N···Se 3.19, N···Se 3.46", "gas's_Bader_charge": -0.09, "from_its_centre_to_the_untouched_film's_nearest_atom_Å": 2.44, "film's_largest_move_Å": "As 0.99", "film's_strain_energy_eV": 0.46, "film's_bonds_changed": "none", "gas's_atoms_from_its_centre_Å": "N 0.21 -0.39 -0.34; N -0.21 0.39 0.34", "film's_atoms_within_4_Å_of_that_centre": "Se -1.79 -2.39 0.08; As 3.13 -0.33 0.33; Se -2.23 1.72 -1.48; Se 1.51 2.46 -1.37; Se 2.21 1.01 2.16; Se -0.25 -0.53 -3.77; As 3.24 2.09 0.27; As -2.56 -0.12 -3.06"}}, "barrier_to_diffusion_eV": {"r²SCAN+rVV10": 0.81, "rev-vdW-DF2": 0.79, "PBE0-D3(BJ)": 0.74, "r²SCAN": 0.81}, "the_step_across_that_top_in_r²SCAN+rVV10": {"gas's_move_Å": 2.2, "film's_largest_move_Å": 0.7, "smallest_ring_found_that_the_gas_passes_through": "our search found none, but can miss a large one", "top_above_the_minima_on_its_two_sides,_at_the_relaxations'_settings_eV": [0.15, 0.03]}}}, "notes_on_the_results": {"doubts": ["In cell 1, r²SCAN+rVV10 confirmed no saddle at 1 of the path's tops, and slid well aside and below the proposal there, so the value may be too low.", "The search in cell 1 stopped at its limit, so a lower path is more likely to have been missed there.", "In cell 2, r²SCAN+rVV10 confirmed no saddle at 1 of the path's tops, and slid well aside and below the proposal there, so the value may be too low.", "The search in cell 2 stopped at its limit, so a lower path is more likely to have been missed there.", "The relaxations from the two sides of cell 3's highest top ended in about the same place, so DFT hasn't shown what it joins.", "At cell 3's highest top, no saddle was accepted, and the energy was still rising along the proposed direction, so that value could be too low or too high.", "The search in cell 4 stopped at its limit, so a lower path is more likely to have been missed there."]}, "run_times": ["r²SCAN+rVV10 relaxation and vibrations of the free gas, in VASP (2 atoms): 443 s on 16 vCPUs (Intel Xeon).", "single points in r²SCAN+rVV10, then rev-vdW-DF2, then r²SCAN, then PBE0-D3(BJ), in VASP, 16 runs (2 to 107 atoms): 156 to 9,688 s each on 16 vCPUs (AMD EPYC, Intel Xeon).", "r²SCAN+rVV10 relaxation of the film alone, in VASP, 14 runs (105 atoms): 511 to 3,150 s each on 16 vCPUs (AMD EPYC, Intel Xeon).", "the search for sites and paths with the learned potential PET-MAD-S 1.6, 5 runs (107 atoms): 3,625 to 8,615 s each on 16 vCPUs (AMD EPYC, Intel Xeon).", "r²SCAN+rVV10 relaxation of the gas at a site, in VASP, 18 runs (107 atoms): 431 to 2,036 s each on 16 vCPUs (AMD EPYC, Intel Xeon).", "r²SCAN+rVV10 search for the saddle at a top, in VASP, 65 runs (107 atoms): 957 to 7,402 s each on 16 vCPUs (AMD EPYC, Intel Xeon).", "r²SCAN+rVV10 relaxations from both sides of the highest top, in VASP, 5 runs (107 atoms): 3,051 to 9,883 s each on 16 vCPUs (AMD EPYC).", "single points in r²SCAN+rVV10, in VASP, 10 runs (105 atoms): 706 to 1,255 s each on 16 vCPUs (AMD EPYC, Intel Xeon).", "r²SCAN+rVV10 vibrations of the gas in the held film, in VASP, 10 runs (107 atoms): 1,853 to 4,136 s each on 16 vCPUs (AMD EPYC, Intel Xeon)."]}